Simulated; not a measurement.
{"formula": "Er(OH)2Cl", "space_group": "P2_1/m", "property": "Seebeck coefficient against doping and temperature", "of": {"carriers": "holes"}, "method": {"name": "Boltzmann equation at a constant relaxation time, on HSE06's bands without spin–orbit coupling, as our own script fitted them to its levels and r²SCAN's", "program": "Our DFT code and BoltzTraP2 26.3.1", "known_error": "In our only tests with gaps over 1 eV in r²SCAN, on three oxides and TiCoSb, whose gaps reach 2.2 eV, it fell short of all 14 measured coefficients, typically by a third. Those tests were with spin–orbit coupling."}, "notes": ["BoltzTraP2 interpolated the bands from 203 k-points that symmetry leaves distinct, and misses further points near the edges by about 1 meV.", "Each mass is that of one parabolic band with as many holes and the same conductivity or Seebeck coefficient.", "The values without an axis are for grains of all orientations side by side. In so low a symmetry the axes are the conductivity's principal ones, which are found anew at each doping and temperature.", "While one sign of carrier conducts, the coefficient depends on how the relaxation time changes with energy, and not on its length. The second set of values has scattering in proportion to the density of states, which in doped crystals missed measurements by more, nearly always falling short, and sometimes had the wrong sign.", "Doping only moves the Fermi level in the static crystal's bands, which is crude at 10²¹ per cm³. Phonon drag and polarons are left out, and whether the crystal can be so doped or so heated isn't calculated.", "The remaining notes are on the crystal's structure and ground state.", "Er is calculated as trivalent, with its 4f electrons held in the core, so their moment and levels are left out. Its PAW file is pslibrary's, regenerated with an added f projector that was set by agreement with VASP.", "The gap in r²SCAN+rVV10 is usually too narrow, but the 4f levels that are left out, above all Pr's and Tb's, can really lie inside a wide gap, and make the real one narrower still."], "caution": "Some of these results are doubtful; see the notes after them.", "values": {"net_doping_per_cm3": [1e+18, 1e+19, 1e+20, 1e+21], "seebeck_coefficient_microvolt_per_K": {"300 K": [589, 392, 205, 70], "600 K": [693, 495, 301, 134], "900 K": [758, 560, 363, 183]}, "seebeck_coefficient_with_scattering_by_density_of_states_microvolt_per_K": {"300 K": [522, 326, 145, 25], "600 K": [621, 424, 230, 70], "900 K": [682, 484, 288, 111]}, "seebeck_coefficient_by_axis_microvolt_per_K": {"best conducting": {"300 K": [582, 385, 198, 64], "600 K": [682, 484, 289, 121], "900 K": [740, 542, 345, 164]}, "second": {"300 K": [598, 401, 213, 96], "600 K": [739, 542, 347, 179], "900 K": [813, 615, 418, 233]}, "third": {"300 K": [615, 418, 231, 62], "600 K": [692, 494, 299, 124], "900 K": [752, 554, 357, 174]}}, "conductivity_over_relaxation_time_1e18_per_ohm_m_s": {"300 K": [0.018, 0.18, 1.7, 13], "600 K": [0.014, 0.14, 1.4, 12], "900 K": [0.012, 0.12, 1.2, 10]}, "conductivity_over_relaxation_time_by_axis_1e18_per_ohm_m_s": {"best conducting": {"300 K": [0.039, 0.38, 3.6, 25], "600 K": [0.029, 0.29, 2.8, 22], "900 K": [0.022, 0.22, 2.2, 19]}, "second": {"300 K": [0.0073, 0.072, 0.71, 7.4], "600 K": [0.0074, 0.074, 0.74, 7.8], "900 K": [0.0078, 0.079, 0.79, 8.2]}, "third": {"300 K": [0.0069, 0.069, 0.7, 5.8], "600 K": [0.0061, 0.06, 0.59, 4.9], "900 K": [0.005, 0.05, 0.49, 4.3]}}, "fermi_level_below_the_valence_band_top_eV": {"300 K": [-0.11, -0.05, 0.02, 0.14], "600 K": [-0.29, -0.17, -0.05, 0.11], "900 K": [-0.49, -0.32, -0.13, 0.07]}, "conductivity_mass_in_electron_masses": {"300 K": [1.6, 1.6, 1.7, 2.2], "600 K": [2.0, 2.0, 2.1, 2.4], "900 K": [2.4, 2.4, 2.4, 2.7]}, "seebeck_mass_in_electron_masses": {"300 K": [2.1, 2.1, 2.2, 2.4], "600 K": [2.4, 2.4, 2.4, 2.6], "900 K": [2.6, 2.6, 2.6, 2.8]}, "highest_power_factor_over_relaxation_time_1e10_W_per_m_K2_s": {"300 K": 7.9, "600 K": 21, "900 K": 35}, "doping_at_that_power_factor_per_cm3": {"300 K": 3e+20, "600 K": 1e+21, "900 K": 1e+21}, "seebeck_coefficient_at_that_power_factor_microvolt_per_K": {"300 K": 136, "600 K": 134, "900 K": 183}, "gap_of_these_bands_eV": 6.25}, "structure": {"cell": {"a": 6.113, "b": 3.544, "c": 6.541, "beta": 106.14}, "sites": [["Er", "2e", 0.2162, 0.25, 0.3892], ["O", "2e", 0.0476, 0.25, 0.6609], ["O", "2e", 0.6044, 0.25, 0.4085], ["H", "2e", 0.1425, 0.25, 0.8067], ["H", "2e", 0.6247, 0.25, 0.2668], ["Cl", "2e", 0.7298, 0.25, 0.9275]], "relaxed_in": "r²SCAN+rVV10", "starting_structure": "a measured one from the Crystallography Open Database"}, "ground_state": {"method": "r²SCAN+rVV10", "program": "our DFT code", "energy_above_hull_meV_per_atom": 0, "magnetic_order_without_4f_moments": "none"}, "notes_on_the_results": {"notes": ["The bands are r²SCAN's, corrected by a fit to HSE06's own levels at 66 k-points. Near the edges the fit misses a point that is left out of it by about 3 meV, on average.", "The bands have a gap of 6.25 eV, against a gap of 5.29 eV in r²SCAN. The 4f electrons of Er are held in the core. That leaves out their moments, which would scatter the carriers, and their levels, which may lie in the gap and trap them.", "Within 0.3 eV of their top, the valence bands have maxima at Γ (one valley) and at Γ (one valley, 0.22 eV lower).", "These bands leave out spin–orbit coupling, which our DFT code can't give with the PAW files that we made to hold 4f in the core. It would change the coefficient wherever it splits or moves a band's edge. In VASP's r²SCAN, the bands have a gap of 5.27 eV with it, and a gap of 5.30 eV without.", "The highest power factor is sought among the dopings of 10¹⁷ to 10²¹ per cm³ that give the coefficient the carriers' own sign, and leave the Fermi level within 0.5 eV of the gap. At 600 and 900 K it is still rising at one of those limits."]}, "run_times": {"this_property": ["Our DFT code, r²SCAN single point, 2 runs (12 atoms): 11 s (72 k-points) and 20 s (280 k-points) on 4 vCPUs (Intel Xeon).", "Our DFT code, r²SCAN single point with band energies, 2 runs (12 atoms, 72 k-points): 5 s (bands at 137 k-points) and 6 s (bands at 122 k-points) on 16 vCPUs (Intel Xeon).", "Our DFT code, r²SCAN single point with band energies, 4 runs (12 atoms, 72 k-points): from 9 s (bands at 18 k-points) to 21 s (bands at 84 k-points) on 4 vCPUs (Intel Xeon), summing to 57 s.", "Gaussian-process model of a hybrid's correction to the bands, 3 runs: 1 s each on 4 vCPUs (AMD EPYC), summing to 3 s.", "Our DFT code, HSE06 single point with band energies, 2 runs (12 atoms, 48 k-points, light settings): 78 s (bands at 20 k-points) and 1.8 min (bands at 28 k-points) on 16 vCPUs (Intel Xeon).", "BoltzTraP2, band interpolation and Boltzmann transport (12 atoms, 7 bands, 203 irreducible k-points): 6 s on 4 vCPUs (AMD EPYC).", "BoltzTraP2, band interpolation and search for valleys (12 atoms, 7 bands, 203 irreducible k-points): 3 s on 4 vCPUs (AMD EPYC).", "Together these used 59 vCPU-minutes."]}}